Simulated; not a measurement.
{"formula": "Ba3Al2Bi4", "space_group": "C2/c", "property": "spin–orbit splittings at the band edges", "method": {"name": "r²SCAN with spin–orbit coupling", "program": "dft", "known_error": "In our tests on 11 semiconductors with no atom heavier than tellurium, r²SCAN's split-off energies were typically 5% under the measured ones (in Carrier and Wei, arXiv:cond-mat/0403409), while its gaps are usually too narrow, and its spin splittings have had only one test against measurement (Sakano et al., arXiv:1205.3005)."}, "notes": ["The bands, and so the gap, were made self-consistent with spin–orbit coupling, with no atom moved.", "The crystal has an inversion, which with time reversal keeps every level twofold, so no band's spins are split.", "Coordinates of k are in the reciprocal axes of the conventional cell.", "The remaining notes are on the crystal's structure and ground state.", "The ground state's two gaps alone don't show whether spin–orbit coupling has inverted the bands.", "Without spin–orbit coupling, the gap in r²SCAN+rVV10 of a compound of Pb, Bi or Po can be far wider than the real one, as it is in PbTe and Bi₂Te₃.", "With spin–orbit coupling a gap in r²SCAN+rVV10 is usually too narrow, unless the bands are inverted, so it needn't be nearer the real one than the gap without."], "caution": "Some of these results are doubtful; see the notes after them.", "structure": {"cell": {"a": 14.538, "b": 11.579, "c": 8.141, "beta": 97}, "sites": [["Ba", "4e", 0, 0.0994, 0.25], ["Ba", "8f", 0.1409, 0.3806, 0.6154], ["Al", "8f", 0.2034, 0.1244, 0.94], ["Bi", "8f", 0.1073, 0.3168, 0.0324], ["Bi", "8f", 0.165, 0.0784, 0.6015]], "relaxed_in": "r²SCAN+rVV10", "starting_structure": "a calculated one from the Alexandria database"}, "values": {"r²SCAN_gap_without_the_coupling_eV": 0.66, "r²SCAN_gap_with_the_coupling_eV": 0.24, "valence_top_at": "Γ", "conduction_bottom_at": "near k = (0.58, 0, 0)", "valence_spin_splitting_meV": 0, "valence_spin_splitting_coefficient_α_eV_Å": 0, "conduction_spin_splitting_meV": 0, "conduction_spin_splitting_coefficient_α_eV_Å": 0}, "ground_state": {"method": "r²SCAN+rVV10", "program": "dft", "energy_above_hull_meV_per_atom": 30, "magnetic_order": "none"}, "notes_on_the_results": {"notes": ["In so narrow a gap the coupling may have inverted the bands, which this calculation doesn't check.", "Without the coupling, the valence edge at Γ has three levels within 467 meV. With it, the second pair of levels there lies 315 meV lower than the first, and the third 845 meV lower. The closest fit to one threefold level has a split-off energy of 606 meV. That doesn't count as a value, since levels so far apart may be unrelated, and fit by chance.", "Without the coupling, the conduction edge isn't a threefold level that lies clear of the other bands, so it gets no split-off energy."]}, "run_times": {"this_property": ["r²SCAN single point (18 atoms, 18 k-points): 28 s on 4 vCPUs (Intel Xeon).", "r²SCAN single point (18 atoms, 60 k-points): 7 s on 16 vCPUs (AMD EPYC).", "r²SCAN single point with band energies, 2 runs (18 atoms, 36 k-points): 18 s (bands at 15 k-points) and 35 s (bands at 76 k-points) on 16 vCPUs (Intel Xeon).", "r²SCAN+SOC single point with band energies (18 atoms, 24 k-points, with a search for the band edges over many further k-points): 21 s on 16 vCPUs (AMD EPYC).", "Together these used 23 vCPU-minutes."]}}